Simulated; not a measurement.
{"formula": "MgZnMn4S8", "space_group": "I-4m2", "property": "Bader charges", "method": {"name": "r²SCAN, with Bader's analysis of the density", "program": "our DFT code", "known_error": "In our tests on over 100 crystals, our DFT code's and VASP's mean charges of an element differed by 0.01 e in the median, and by about 0.3 e at most, in perchlorates, where our DFT code's match a calculation with all the electrons."}, "notes": ["Sites are numbered by element in the order of the structure's list, and are given only where an element's atoms differ by 0.05 e or more.", "A Bader charge is not an oxidation state: in a salt it's usually smaller, and in an alloy it also counts how the atoms share the space.", "Our own script averages the atoms' charges, and gives any maximum of the density on a bond between two like atoms of a non-metal or metalloid to those atoms.", "Electrons between the atoms, as in an electride, count as an atom's unless the density has a maximum there.", "The remaining notes are on the crystal's structure and ground state.", "Without a U, r²SCAN can turn an insulating sulfide or selenide with moments into a metal, as r²SCAN did GaV₄S₈ in our tests, though most such metals had no gap in HSE06 either.", "r²SCAN can give a metal moments that are too large, or that the real one lacks, and can choose the wrong order."], "caution": "The crystal's structure or ground state is in some doubt; see the notes after the results.", "values": {"mean_charges_e": {"Mg": 1.67, "Zn": 0.97, "Mn": 1.36, "S": -1.01}, "charges_of_unlike_sites_e": {"S1": -0.94, "S2": -1.08}, "mean_basin_volumes_Å3": {"Mg": 6.2, "Zn": 13.8, "Mn": 10.0, "S": 25.4}}, "structure": {"cell": {"a": 7.39, "c": 9.632}, "sites": [["Mg", "2a", 0, 0, 0], ["Zn", "2c", 0, 0.5, 0.25], ["Mn", "8i", 0.2504, 0, 0.3752], ["S", "8i", 0.2302, 0, 0.6204], ["S", "8i", 0.2759, 0, 0.1325]], "relaxed_in": "r²SCAN", "starting_structure": "a calculated one from the Materials Project"}, "ground_state": {"method": "r²SCAN", "program": "our DFT code", "energy_above_hull_meV_per_atom": 54, "magnetic_order": "antiferromagnetic", "kind_of_order_is_decided_in_this_method": false}, "notes_on_the_results": {"notes": ["The remaining notes are on the crystal's structure and ground state.", "The crystal's relaxation began in space group F-43m with 14 atoms in the primitive cell, and didn't keep that symmetry.", "Another structure of this formula, one from the Materials Project in space group I-4m2 too but with its atoms arranged differently, lies 11 meV per atom below the crystal.", "The magnetic order is undecided, since the lowest states are too close to rank with confidence.", "Against the structure on which the magnetic orders were first compared, the lowest one's relaxation strains the crystal by up to 5.8% and shifts atoms by up to 0.05 Å."]}, "run_times": {"this_property": ["Our DFT code, r²SCAN single point with Bader charges (14 atoms, 7×7×7 k-mesh, spin-polarised): 49 s on 16 vCPUs (AMD EPYC)."]}}